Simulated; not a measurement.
{"formula": "Mn5Sb", "space_group": "Cmmm", "property": "magnetic ground state among collinear orders", "method": {"name": "r²SCAN", "program": "dft", "known_error": "On metals of V to Ni other than oxides and halides in our tests, it told rightly whether a magnet has a net moment or is an antiferromagnet in 82 of 96, made strong magnets' net moments 14% too large on average, and gave moments to 13 of 22 that have no magnetic order. Its competing phases and elements may have used any of our builds. Put on one zero, their energies agreed within 0.13 meV per atom in nine of ten, but about one magnetic run in fifty ended in another state."}, "notes": ["The moments are spins alone, and a site's is that within a sphere whose radius is about 0.4 of its atom's shortest bond.", "A label such as Mn1 counts that element's sites, in the structure's order.", "The values with spin–orbit coupling rest on a further run, with no atom moved and the spins started along c. All the others leave it out.", "Moments that are too large can reverse the polarisation's sign, as they do in iron.", "In our tests r²SCAN made most magnetic metals' net moments too large, a few by over half. A weak moment can be several times too large, and even a large one may not be real.", "r²SCAN's large moments on Mn made several metals' volumes over 5% too large in our tests."], "caution": "Some of these results are doubtful; see the notes after them.", "values": {"magnetic_order": "ferrimagnetic", "kind_of_order_is_decided_in_this_method": false, "net_moment_μB_per_formula_unit": 3.12, "magnetisation_T": 0.38, "site_moments_μB": {"Mn1": 3.66, "Mn2": [3.59, -3.83], "Mn3": [3.62, -3.83]}, "spin_polarisation_at_fermi_level_percent": -24, "with_spin_orbit": {"sizes_of_spin_moments_μB": {"Mn": {"from": 3.6, "to": 3.83}}, "net_spin_moment_μB_per_formula_unit": 3.17}, "without_it_on_the_same_k_points": {"sizes_of_spin_moments_μB": {"Mn": {"from": 3.6, "to": 3.83}}, "net_spin_moment_μB_per_formula_unit": 3.18}, "list_of_orders": [{"order": "the ground state's order (spins opposed in all of the Mn3–Mn3 pairs at 2.67 Å, all of the Mn2–Mn3 pairs at 2.68 Å and half of the Mn1–Mn2 pairs at 2.84 Å)", "energy_meV_per_magnetic_atom": -160}, {"order": "spins opposed in all of the Mn3–Mn3 pairs at 2.67 Å, all of the Mn2–Mn3 pairs at 2.68 Å and all of the Mn1–Mn2 pairs at 2.84 Å", "energy_meV_per_magnetic_atom": -150}, {"order": "spins opposed in none of the Mn3–Mn3 pairs at 2.67 Å, none of the Mn2–Mn3 pairs at 2.68 Å and all of the Mn1–Mn2 pairs at 2.84 Å", "energy_meV_per_magnetic_atom": -139}, {"order": "parallel spins", "energy_meV_per_magnetic_atom": 0}]}, "structure": {"cell": {"a": 4.039, "b": 11.588, "c": 4.033}, "sites": [["Mn", "2a", 0, 0, 0], ["Mn", "4i", 0, 0.3272, 0], ["Mn", "4j", 0, 0.1745, 0.5], ["Sb", "2c", 0.5, 0, 0.5]], "relaxed_in": "r²SCAN", "starting_structure": "a calculated one from the Alexandria database"}, "ground_state": {"method": "r²SCAN", "program": "dft", "energy_above_hull_meV_per_atom": 34}, "notes_on_the_results": {"notes": ["By their coarse meshes of k-points, the list's energies can be several meV off.", "The polarisation is averaged over about 0.1 eV, and is negative since it favours the minority spin.", "The magnetic order is undecided, since most of the net moment is that of Mn spins, alone or in chains or layers, on which the other spins' couplings largely cancel, and no order was obtained that differs only in that these alternate. The values are for the one that ends lowest. Spins are opposed in all of the Mn3–Mn3 pairs at 2.67 Å and in all of the Mn2–Mn3 pairs at 2.68 Å.", "This is the lowest state found from 42 collinear starts. The list's distances and energies, per Mn, are from rougher runs with fewer k-points, on one structure close to the final one. With the two compared states relaxed and with the full k-points, this state lies 145 meV per Mn below parallel spins. The list leaves out further states, from −89 up.", "By our own fit to the orders' energies, the couplings compete. So a non-collinear order, which this search leaves out, may be lower.", "In its magnetic order, a distortion shifts atoms by up to 0.05 Å, which is averaged out in the structure that is given."]}}